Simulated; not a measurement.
{"formula": "La6AsSe5", "space_group": "C2/m", "property": "Bader charges", "method": {"name": "r²SCAN+rVV10, with Bader's analysis of the density", "program": "our DFT code", "known_error": "In our tests on over 100 crystals, our DFT code's and VASP's mean charges of an element differed by 0.01 e in the median, and by about 0.3 e at most, in perchlorates, where our DFT code's match a calculation with all the electrons."}, "notes": ["A Bader charge is not an oxidation state: in a salt it's usually smaller, and in an alloy it also counts how the atoms share the space.", "Our own script averages the atoms' charges, and gives any maximum of the density on a bond between two like atoms of a non-metal or metalloid to those atoms.", "Electrons between the atoms, as in an electride, count as an atom's unless the density has a maximum there."], "values": {"mean_charges_e": {"La": 1.56, "As": -1.86, "Se": -1.51}, "mean_basin_volumes_Å3": {"La": 23.4, "As": 34.4, "Se": 33.0}}, "structure": {"cell": {"a": 7.462, "b": 12.934, "c": 7.473, "beta": 109.48}, "sites": [["La", "4i", 0.2466, 0, 0.7533], ["La", "8j", 0.2465, 0.1643, 0.2465], ["As", "2a", 0, 0, 0], ["Se", "2d", 0, 0.5, 0.5], ["Se", "4g", 0, 0.3333, 0], ["Se", "4h", 0, 0.1676, 0.5]], "relaxed_in": "r²SCAN+rVV10", "starting_structure": "a calculated one from the Alexandria database"}, "ground_state": {"method": "r²SCAN+rVV10", "program": "our DFT code", "energy_above_hull_meV_per_atom": 0, "magnetic_order": "none"}, "run_times": {"this_property": ["Our DFT code, r²SCAN+rVV10 single point with Bader charges (12 atoms, 288 k-points): 61 s on 16 vCPUs (AMD EPYC)."]}}